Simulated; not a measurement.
{"material": "amorphous Si₇₆La₂₄ oxynitride with 48% N", "family": "silicate glasses and oxynitrides", "design": {"base": "Si", "second": "La", "second_percent": 24, "third": null, "third_percent": 0, "fourth": null, "fourth_percent": 0, "nitrogen": 48}, "nominal_atomic_percent": {"La": 9.54, "N": 28.92, "O": 31.33, "Si": 30.21}, "method": "One cell of this glass, which learned potentials quenched from the melt and DFT then relaxed. One cell's values scatter about the glass's. Springs kept the hot anions from pairing. So fast a quench leaves more disorder than a real glass has, and the composition may really crystallise or unmix. VASP then calculated the cells in r²SCAN+rVV10 at one k-point, without spin. A cell counts as relaxed if no force is over 0.15 eV/Å. A learned potential proposes how the ions follow a strain or a field, and directions in which it slides are pinned. That can leave one cell's modulus a fifth too high. The moduli are Voigt's averages, an upper bound. Neighbours are counted within 1.32 times the cation's usual distance to its three nearest anions, and their means are over the cations. The mean bond length averages each kind of bond's median. The formation energy is from the elements' crystals and molecules, whose runs had their own cutoff and k-meshes, with no correction. The electrons' responses are plain r²SCAN's. The spectrum is of independent electrons on a finer mesh, with the empty bands raised by HSE06's shift. Tauc's line is fitted where α is 30,000 to 200,000 per cm, and no gap is given where it ends well below the cells' lowest transitions. The index is at 633 nm, from ε∞ in a finite field, with that spectrum's dispersion.", "check_against_measurements": {"summary": "Against measurements on dense films and bulk glasses of oxides and oxynitrides, this method's mean error, and its root-mean-square error in a change, were: density 1% low and 5% (45 cases); Young's modulus 18% low and 21% (29 cases); index 1% high and 3% (34 cases); dielectric constant κ 3% low and 37% (76 cases); Tauc gap 13% low and 23% (31 cases, and 1 with no value). Over amorphous materials of all sorts, they were 1% high and 2% for 50 bond lengths, and 1% high and 13% for 53 coordination numbers. No formation energy or thermal conductivity was compared.", "properties": {"density": {"bar": "met", "least_change_taken_as_resolved": "12%"}, "Young's modulus": {"bar": "missed, with an error in a change of 21% (23% among films), against a bar of 11% and 64% for predicting no change", "least_change_taken_as_resolved": "26%"}, "refractive index": {"bar": "missed, with an error in a change of 4.1% among films, against a bar of 3.5% and 19% for predicting no change", "least_change_taken_as_resolved": "7%"}, "dielectric constant κ": {"bar": "missed, with an error in a change of 37% (45% among films), against a bar of 15% and 90% for predicting no change", "least_change_taken_as_resolved": "57%"}, "Tauc gap": {"bar": "missed, with an error in a change of 23%, against a bar of 9% and 39% for predicting no change", "least_change_taken_as_resolved": "26%"}, "mean bond length": {"bar": "missed, with an error in a change of 2.7% among films, against a bar of 2% and 22% for predicting no change", "least_change_taken_as_resolved": "4%"}, "mean coordination number": {"bar": "missed, with an error in a change of 13% (15% among films), against a bar of 10% and 69% for predicting no change", "least_change_taken_as_resolved": "17%"}}}, "atoms_in_the_cell": {"La": 10, "N": 30, "O": 32, "Si": 31}, "density_g_per_cm3": 3.739, "youngs_modulus_gpa": 95.057, "mean_coordination": 4.683, "mean_bond_length_angstrom": 2.0, "formation_energy_ev_per_atom": -2.153, "static_dielectric_constant": 10.887, "refractive_index": 1.901, "tauc_gap_ev": 4.627, "bulk_modulus_gpa": 67.911, "shear_modulus_gpa": 37.521, "electronic_dielectric_constant": 3.515, "hse06_gap_between_levels_at_gamma_ev": 4.122, "failures": [], "structure_from_the_learned_potential": {"cubic_cell_side_angstrom": 11.251, "positions_angstrom": {"La": [[10.327, 1.156, 6.916], [2.459, 8.849, 9.273], [9.705, 8.844, 1.583], [5.059, 4.053, 5.38], [6.627, 8.117, 10.484], [10.082, 1.561, 2.132], [5.93, 3.111, 10.064], [1.858, 2.884, 11.245], [8.786, 6.667, 5.2], [4.11, 5.642, 1.43]], "N": [[4.336, 0.762, 9.321], [6.354, 2.022, 5.386], [0.41, 3.579, 7.099], [5.702, 10.86, 7.016], [4.297, 3.424, 0.473], [4.924, 9.285, 4.784], [2.331, 7.806, 0.205], [5.789, 0.968, 0.386], [1.551, 5.213, 0.178], [10.597, 6.364, 6.676], [1.905, 7.123, 7.638], [0.759, 5.034, 4.563], [3.604, 8.682, 2.42], [6.402, 6.685, 8.546], [5.337, 2.449, 2.979], [2.108, 1.235, 6.948], [1.836, 11.251, 9.619], [6.142, 6.585, 0.908], [11.035, 1.046, 11.144], [8.363, 0.236, 5.948], [1.591, 10.417, 1.163], [0.268, 10.659, 5.828], [1.772, 11.141, 3.867], [9.752, 11.035, 8.916], [2.72, 7.397, 4.908], [4.319, 8.439, 7.385], [7.967, 9.142, 4.28], [3.47, 0.941, 1.232], [4.083, 9.739, 11.059], [8.099, 3.622, 0.537]], "O": [[9.916, 4.231, 2.547], [7.486, 5.247, 6.496], [9.894, 10.958, 3.646], [7.353, 0.344, 3.395], [8.572, 7.131, 2.336], [6.846, 1.407, 8.106], [11.24, 9.55, 10.605], [8.505, 0.613, 0.094], [10.937, 2.381, 4.124], [3.482, 5.123, 3.683], [5.784, 4.071, 8.033], [3.121, 3.734, 6.383], [6.628, 10.621, 9.781], [1.205, 1.833, 2.025], [10.969, 8.638, 8.215], [2.435, 2.683, 8.837], [9.774, 4.393, 5.238], [0.002, 6.363, 9.299], [1.646, 6.547, 2.562], [8.943, 8.577, 10.114], [9.194, 2.358, 9.549], [10.971, 6.826, 0.618], [10.431, 4.314, 10.633], [8.028, 4.62, 9.256], [11.209, 8.85, 3.445], [4.493, 6.202, 6.538], [3.0, 10.256, 6.228], [7.299, 5.063, 2.901], [6.662, 7.818, 6.087], [6.225, 7.213, 3.612], [7.325, 9.749, 0.922], [8.037, 2.664, 3.113]], "Si": [[2.083, 0.469, 2.216], [1.843, 0.031, 5.688], [1.356, 6.726, 0.998], [2.945, 9.182, 0.999], [0.811, 10.963, 10.936], [6.997, 5.162, 8.03], [4.288, 0.143, 11.114], [11.156, 4.863, 6.157], [6.684, 1.828, 3.734], [0.231, 7.102, 7.862], [10.085, 9.434, 9.364], [8.932, 3.78, 10.347], [8.351, 10.755, 4.425], [3.157, 7.228, 6.594], [8.261, 3.981, 2.16], [5.606, 7.263, 7.223], [1.971, 2.997, 7.184], [5.816, 0.205, 8.607], [6.891, 0.884, 6.466], [10.749, 3.952, 3.974], [9.65, 0.894, 10.159], [3.596, 8.548, 3.988], [4.776, 2.098, 1.477], [2.11, 5.935, 4.005], [0.163, 10.255, 4.181], [7.046, 6.602, 2.285], [4.554, 9.821, 6.372], [0.065, 5.642, 10.697], [2.691, 1.026, 8.627], [6.462, 8.529, 4.574], [7.06, 11.108, 0.131]]}}, "structure_relaxed_by_dft": {"cubic_cell_side_angstrom": 11.234, "positions_angstrom": {"La": [[10.304, 1.192, 6.88], [2.411, 8.84, 9.256], [9.693, 8.843, 1.566], [5.056, 4.035, 5.373], [6.602, 8.118, 10.461], [10.047, 1.549, 2.144], [5.929, 3.128, 10.062], [1.86, 2.873, 0.009], [8.771, 6.669, 5.156], [4.087, 5.644, 1.438]], "N": [[4.333, 0.768, 9.316], [6.357, 2.014, 5.385], [0.384, 3.567, 7.111], [5.689, 10.844, 7.016], [4.292, 3.417, 0.472], [4.909, 9.283, 4.775], [2.316, 7.8, 0.203], [5.779, 0.969, 0.404], [1.57, 5.211, 0.158], [10.57, 6.371, 6.648], [1.903, 7.095, 7.644], [0.759, 5.006, 4.57], [3.606, 8.665, 2.416], [6.421, 6.682, 8.522], [5.332, 2.449, 2.988], [2.107, 1.246, 6.93], [1.828, 0.022, 9.608], [6.122, 6.548, 0.871], [11.01, 1.056, 11.138], [8.36, 0.221, 5.928], [1.586, 10.408, 1.174], [0.265, 10.635, 5.826], [1.777, 11.123, 3.872], [9.738, 11.025, 8.893], [2.709, 7.383, 4.906], [4.312, 8.417, 7.378], [7.961, 9.112, 4.253], [3.469, 0.942, 1.248], [4.075, 9.723, 11.042], [8.093, 3.629, 0.524]], "O": [[9.918, 4.21, 2.546], [7.456, 5.246, 6.454], [9.891, 10.919, 3.623], [7.362, 0.348, 3.375], [8.552, 7.123, 2.292], [6.859, 1.403, 8.096], [11.225, 9.547, 10.595], [8.501, 0.611, 0.106], [10.899, 2.348, 4.158], [3.479, 5.11, 3.684], [5.796, 4.067, 8.039], [3.099, 3.76, 6.38], [6.617, 10.617, 9.785], [1.194, 1.839, 2.035], [10.974, 8.633, 8.213], [2.431, 2.693, 8.827], [9.749, 4.376, 5.241], [11.201, 6.335, 9.269], [1.648, 6.512, 2.557], [8.925, 8.57, 10.095], [9.167, 2.353, 9.519], [10.945, 6.798, 0.614], [10.447, 4.271, 10.613], [8.066, 4.637, 9.213], [11.197, 8.815, 3.438], [4.488, 6.181, 6.529], [2.986, 10.231, 6.243], [7.296, 5.066, 2.899], [6.645, 7.803, 6.052], [6.196, 7.212, 3.568], [7.316, 9.733, 0.936], [8.023, 2.674, 3.114]], "Si": [[2.08, 0.475, 2.228], [1.837, 0.029, 5.685], [1.349, 6.71, 0.995], [2.938, 9.169, 1.003], [0.813, 10.963, 10.934], [7.01, 5.162, 8.007], [4.277, 0.147, 11.1], [11.125, 4.857, 6.165], [6.684, 1.826, 3.73], [0.222, 7.089, 7.844], [10.073, 9.43, 9.349], [8.933, 3.778, 10.317], [8.346, 10.724, 4.405], [3.15, 7.209, 6.591], [8.258, 3.982, 2.151], [5.605, 7.246, 7.204], [1.957, 3.007, 7.177], [5.811, 0.216, 8.603], [6.888, 0.869, 6.458], [10.736, 3.926, 3.985], [9.637, 0.897, 10.139], [3.58, 8.539, 3.984], [4.775, 2.096, 1.487], [2.102, 5.921, 4.014], [0.171, 10.219, 4.183], [7.026, 6.59, 2.253], [4.545, 9.802, 6.37], [0.077, 5.619, 10.667], [2.694, 1.033, 8.614], [6.44, 8.523, 4.541], [7.049, 11.1, 0.149]]}}, "run_times": ["melt and quench on the learned potential PET-MAD-S 1.6 (with VASP's single points, to correct its pressure), 6 runs (98 to 103 atoms): 7,212 to 9,816 s each on 4 vCPUs (AMD EPYC).", "r²SCAN+rVV10 relaxation in VASP, 6 runs (98 to 103 atoms): 271 to 1,321 s each on 16 vCPUs (AMD EPYC, Intel Xeon).", "r²SCAN response to a field in VASP, 4 runs (98 to 103 atoms): 1,676 to 3,216 s each on 16 vCPUs (AMD EPYC, Intel Xeon).", "r²SCAN+rVV10 force constants in VASP, 4 runs (98 to 103 atoms): 566 to 1,029 s each on 16 vCPUs (AMD EPYC).", "r²SCAN+rVV10 elastic constants in VASP, 6 runs (98 to 103 atoms): 968 to 1,828 s each on 16 vCPUs (AMD EPYC, Intel Xeon).", "HSE06 levels in VASP, 4 runs (98 to 103 atoms): 188 to 272 s each on 16 vCPUs (AMD EPYC, Intel Xeon).", "r²SCAN optical spectrum in VASP, 4 runs (98 to 103 atoms): 572 to 722 s each on 16 vCPUs (AMD EPYC, Intel Xeon)."]}